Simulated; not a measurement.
{"material": "amorphous SiO₂/largely crystalline HfO₂ with an oxide layer of 75% Ba and 25% Yb", "family": "dipole layers between amorphous silica and largely crystalline hafnia", "design": {"dopant": "Yb", "codopant": "Ba", "share": 75}, "added_cations_1e14_per_cm2": {"Ba": 5.44, "Yb": 1.81}, "method": "Learned potentials made this structure. NEP89 quenched the two films, and PET-MAD relaxed them, and then, with every mass set to 25 u, melted the middle of the stack at 5000 K, held it at 3200 K for 4.5 ps, cooled it to 1400 K in 9 ps and then to 100 K, and relaxed it. r²SCAN in VASP at 420 eV (PAW, Γ point, dipole correction) then relaxed it for up to 12 steps, towards 0.12 eV/Å. Atoms tagged 0 stayed where the potentials put them, and those tagged 2 moved as one body. A threshold shift is the vacuum step of a blank, which is the same stack with a layer of HfO₂, less this stack's. The learned potential is poor for open 4f shells, so it melted Lu in place of Yb, and only the DFT relaxation tells the two apart. There Yb is trivalent, with its 4f electrons held in the core, so their levels are left out of the gap. Our DFT code has no PAW file of Eu, Gd or Yb with 4f in the core, so VASP calculated these cells. The undoped ones are our DFT code's.", "check_against_measurements": "This method missed its check: for six elements, differences between mean shifts were 0.32 V off, where 0.25 was allowed and predicting no change gives 0.44. That supports a large change's direction, and not its size. The other quantities are unchecked. No measured shift was compared for Ba. No measured shift was compared for Yb.", "limits": "There is no silicon channel, gate metal or fixed charge, and the layer was put at the interface by hand. The potentials have no explicit long-range electrostatics. PET-MAD's energies favour large dipoles more than r²SCAN's do, so it probably exaggerates differences between layers. The slab's free faces can set its gap. The melt's height is fixed by an assumed volume for each oxide, which the added thickness mostly repeats.", "note": "This is one small glass. Its step scatters from glass to glass by 0.6 to 1.2 V, depending on the layer, so only the mean of many is a prediction. A state's shares are of its weight inside VASP's PAW spheres, and another division would give other shares.", "zero_of_the_shifts": "The blank only adds HfO₂ to HfO₂, which should shift nothing, yet its vacuum step lies 0.26 ± 0.05 V from that of the stack with no layer, for an unknown cause. So the zero of these shifts is unsure by about that much, and those from the blank were mostly more negative than the measured ones.", "threshold_shift_of_all_cells_V": {"mean": -1.179, "standard_error": 0.086, "cells": 127, "mean_from_the_stack_with_no_layer": -0.911}, "r2SCAN": {"vacuum_step_hafnia_less_silica_eV": -1.371, "slab_gap_eV": 3.792, "highest_filled_state_shares": {"O": 0.89, "Si": 0.0, "Hf": 0.03, "Yb": 0.07, "Ba": 0.01}, "lowest_empty_state_shares": {"O": 0.15, "Si": 0.0, "Hf": 0.85, "Yb": 0.0, "Ba": 0.0}, "threshold_shift_V": 0.08, "largest_force_left_eV_per_angstrom": 0.053, "dopants": {"Ba": {"effective_coordination_number": 5.12, "oxygen_bond_angstrom": 2.682, "share_of_its_oxygens_on_Si": 0.52, "share_of_its_oxygens_on_Hf": 0.52}, "Yb": {"effective_coordination_number": 5.8, "oxygen_bond_angstrom": 2.209, "share_of_its_oxygens_on_Si": 0.27, "share_of_its_oxygens_on_Hf": 0.82}}, "Si_O_Si_bridges": 43, "oxygens_on_one_Si": 10, "O_O_bonds": 0}, "structure_from_the_learned_potentials": {"cell_angstrom": [10.5, 10.5, 30.0], "elements": "O Si O Si O O O Si Si Si Si O O O O O O O Si O O O O O O O O Si Si O O O Si Si Si Si O O O O O Si O Si Si O O Si O O O Si Si Si O O Si O O O O O O O O O O Si Si O O Si O O O Hf Hf O O O O Hf Hf O O Hf O O O Hf Hf O Hf O O O O O O Hf Hf Hf O Hf Hf O O O O O O O O O Hf Hf Hf O O O O Hf Hf O O O Hf O O Hf O Hf Hf O Hf O O O O Hf O O O O O Yb Ba Yb O O Ba O Ba Ba O O O Ba O O Ba", "tags": "00011100100010000111001100100010110000110000111000011111110011111011111012211122112222122111112111222211121111111112222122222211112121212212222211111111111111111", "positions_angstrom": [[5.39, 8.342, 6.129], [2.246, 3.444, 6.213], [2.34, 6.485, 8.197], [2.289, 8.943, 11.806], [9.317, 5.215, 11.053], [6.011, 7.839, 13.196], [1.194, 2.421, 5.496], [0.856, 8.887, 6.712], [8.024, 4.403, 10.333], [4.861, 2.137, 6.828], [2.404, 6.354, 6.568], [0.125, 1.775, 7.821], [9.616, 9.123, 10.739], [1.341, 10.381, 6.274], [5.27, 7.155, 8.445], [6.27, 3.005, 6.84], [5.158, 4.375, 8.688], [3.869, 3.096, 10.898], [1.407, 1.175, 11.419], [4.007, 6.282, 12.083], [3.773, 2.955, 5.921], [7.704, 4.504, 8.723], [8.969, 9.472, 13.397], [3.564, 8.699, 12.765], [3.962, 6.274, 6.199], [1.108, 8.76, 8.309], [2.351, 7.944, 10.53], [6.443, 4.4, 7.692], [5.823, 9.786, 6.743], [7.312, 9.922, 6.154], [7.24, 1.918, 12.645], [1.628, 7.661, 5.973], [2.664, 5.522, 12.656], [7.399, 1.806, 11.074], [0.986, 2.712, 8.801], [5.941, 8.342, 9.3], [6.418, 5.698, 6.7], [5.719, 9.681, 8.372], [4.532, 1.907, 13.403], [0.874, 8.829, 12.606], [4.353, 1.982, 8.379], [0.433, 1.247, 6.317], [5.031, 0.62, 6.269], [8.786, 10.09, 6.707], [10.021, 9.707, 12.23], [5.201, 8.338, 10.734], [2.405, 10.428, 11.24], [1.553, 7.498, 9.211], [9.752, 8.802, 6.444], [9.444, 0.815, 5.855], [1.853, 4.984, 5.878], [3.504, 2.691, 12.481], [0.304, 5.188, 10.423], [4.783, 7.728, 12.199], [10.445, 0.747, 11.942], [1.991, 2.135, 12.544], [6.434, 5.687, 16.115], [7.652, 0.238, 10.684], [0.121, 3.906, 9.448], [8.699, 10.322, 8.322], [7.539, 8.284, 9.573], [6.873, 5.037, 11.221], [6.119, 2.262, 10.189], [0.298, 6.611, 9.666], [1.52, 1.828, 9.982], [2.088, 3.343, 7.812], [1.535, 5.174, 11.49], [8.414, 9.652, 9.765], [4.83, 2.986, 9.572], [8.515, 2.854, 10.565], [4.973, 5.405, 15.57], [5.295, 6.881, 6.843], [8.48, 5.658, 18.683], [7.666, 0.501, 24.5], [7.338, 9.251, 22.687], [4.676, 5.559, 20.402], [7.403, 0.506, 18.489], [3.527, 0.69, 20.278], [10.107, 0.506, 24.449], [4.81, 9.258, 22.491], [0.706, 7.541, 20.769], [4.881, 2.171, 20.411], [0.976, 4.001, 22.976], [2.415, 4.0, 24.502], [4.857, 7.506, 24.449], [8.812, 5.751, 24.076], [0.737, 4.099, 20.816], [7.666, 4.001, 24.504], [2.089, 2.251, 22.688], [9.888, 2.22, 20.283], [9.761, 9.29, 20.31], [3.619, 3.671, 19.903], [9.756, 5.766, 20.366], [6.026, 0.492, 20.881], [2.416, 0.5, 24.502], [6.025, 3.923, 20.853], [6.996, 4.329, 16.952], [0.531, 5.768, 18.702], [7.338, 2.253, 22.689], [3.561, 5.751, 24.077], [3.562, 9.25, 24.076], [6.226, 4.003, 22.977], [2.268, 7.373, 16.989], [1.878, 4.2, 19.015], [1.738, 7.52, 18.912], [2.088, 9.251, 22.687], [8.539, 9.216, 18.571], [3.206, 8.885, 19.235], [5.612, 7.513, 20.749], [2.511, 4.462, 17.155], [8.715, 3.964, 20.543], [5.88, 5.593, 18.923], [1.032, 2.27, 18.919], [0.65, 9.347, 18.686], [7.284, 3.949, 19.003], [0.975, 0.501, 22.976], [8.812, 2.252, 24.077], [10.107, 4.007, 24.446], [10.061, 2.258, 22.492], [8.707, 0.536, 20.332], [7.667, 7.501, 24.501], [0.976, 7.502, 22.974], [8.812, 9.251, 24.076], [2.416, 7.5, 24.5], [10.06, 9.26, 22.49], [10.06, 5.76, 22.491], [4.772, 9.412, 20.376], [2.969, 0.608, 17.297], [7.366, 0.295, 16.56], [1.491, 5.806, 15.839], [2.088, 5.75, 22.687], [2.023, 0.404, 18.966], [6.226, 7.501, 22.976], [5.951, 2.197, 18.705], [6.225, 0.501, 22.975], [5.912, 9.432, 18.744], [7.339, 5.75, 22.69], [10.107, 7.506, 24.447], [2.936, 6.082, 19.666], [3.561, 2.25, 24.078], [4.811, 2.257, 22.493], [4.856, 4.005, 24.449], [4.857, 0.503, 24.448], [4.81, 5.76, 22.492], [0.704, 0.459, 20.82], [9.106, 5.304, 16.546], [6.526, 0.001, 13.926], [7.166, 7.48, 18.961], [6.711, 7.134, 16.84], [8.58, 2.333, 18.58], [8.393, 6.906, 12.835], [1.986, 6.213, 13.928], [9.748, 9.353, 16.254], [4.259, 2.82, 16.418], [10.274, 6.938, 15.968], [8.661, 7.509, 20.567], [0.202, 4.343, 15.816], [6.067, 4.19, 13.336], [7.628, 5.626, 14.938], [3.331, 4.145, 13.211], [4.411, 8.649, 16.659]]}, "structure_after_r2SCAN": {"cell_angstrom": [10.5, 10.5, 30.0], "elements": "O Si O Si O O O Si Si Si Si O O O O O O O Si O O O O O O O O Si Si O O O Si Si Si Si O O O O O Si O Si Si O O Si O O O Si Si Si O O Si O O O O O O O O O O Si Si O O Si O O O Hf Hf O O O O Hf Hf O O Hf O O O Hf Hf O Hf O O O O O O Hf Hf Hf O Hf Hf O O O O O O O O O Hf Hf Hf O O O O Hf Hf O O O Hf O O Hf O Hf Hf O Hf O O O O Hf O O O O O Yb Ba Yb O O Ba O Ba Ba O O O Ba O O Ba", "tags": "00011100100010000111001100100010110000110000111000011111110011111011111012211122112222122111112111222211121111111112222122222211112121212212222211111111111111111", "positions_angstrom": [[5.39, 8.342, 6.129], [2.246, 3.444, 6.213], [2.34, 6.485, 8.197], [2.239, 8.962, 11.843], [9.292, 5.233, 11.027], [5.991, 7.824, 13.109], [1.194, 2.421, 5.496], [0.856, 8.887, 6.712], [8.008, 4.404, 10.336], [4.861, 2.137, 6.828], [2.404, 6.354, 6.568], [0.125, 1.775, 7.821], [9.628, 9.128, 10.699], [1.341, 10.381, 6.274], [5.27, 7.155, 8.445], [6.27, 3.005, 6.84], [5.158, 4.375, 8.688], [3.81, 3.121, 10.86], [1.325, 1.192, 11.414], [3.942, 6.288, 12.025], [3.773, 2.955, 5.921], [7.704, 4.504, 8.723], [8.838, 9.48, 13.312], [3.531, 8.679, 12.783], [3.962, 6.274, 6.199], [1.108, 8.76, 8.309], [2.297, 7.988, 10.547], [6.443, 4.4, 7.692], [5.823, 9.786, 6.743], [7.312, 9.922, 6.154], [7.192, 1.878, 12.632], [1.628, 7.661, 5.973], [2.6, 5.544, 12.598], [7.382, 1.795, 11.063], [0.986, 2.712, 8.801], [5.941, 8.342, 9.3], [6.418, 5.698, 6.7], [5.719, 9.681, 8.372], [4.352, 1.884, 13.348], [0.813, 8.85, 12.626], [4.353, 1.982, 8.379], [0.433, 1.247, 6.317], [5.031, 0.62, 6.269], [8.786, 10.09, 6.707], [9.954, 9.703, 12.208], [5.135, 8.369, 10.7], [2.382, 10.477, 11.368], [1.553, 7.498, 9.211], [9.752, 8.802, 6.444], [9.444, 0.815, 5.855], [1.853, 4.984, 5.878], [3.378, 2.732, 12.419], [0.273, 5.206, 10.388], [4.744, 7.71, 12.152], [10.371, 0.748, 11.938], [1.838, 2.254, 12.48], [5.871, 5.836, 15.882], [7.622, 0.233, 10.651], [0.121, 3.906, 9.448], [8.699, 10.322, 8.322], [7.53, 8.273, 9.587], [6.843, 5.023, 11.219], [6.09, 2.278, 10.21], [0.274, 6.621, 9.621], [1.493, 1.763, 9.948], [2.088, 3.343, 7.812], [1.539, 5.169, 11.395], [8.407, 9.644, 9.755], [4.811, 2.995, 9.568], [8.499, 2.852, 10.573], [4.486, 5.419, 15.24], [5.295, 6.881, 6.843], [7.787, 5.802, 18.446], [6.934, 0.596, 24.181], [6.606, 9.346, 22.368], [3.978, 5.645, 20.085], [6.74, 0.609, 18.236], [2.857, 0.803, 19.954], [9.375, 0.601, 24.13], [4.077, 9.352, 22.171], [0.002, 7.614, 20.456], [4.201, 2.273, 20.106], [0.243, 4.096, 22.656], [1.683, 4.095, 24.183], [4.124, 7.6, 24.13], [8.079, 5.846, 23.756], [0.046, 4.204, 20.499], [6.934, 4.096, 24.185], [1.356, 2.346, 22.369], [9.208, 2.335, 19.972], [9.064, 9.375, 20.01], [2.951, 3.76, 19.567], [9.067, 5.885, 20.068], [5.33, 0.6, 20.58], [1.684, 0.595, 24.182], [5.323, 4.024, 20.554], [6.446, 4.455, 16.707], [-0.171, 5.846, 18.347], [6.606, 2.347, 22.369], [2.828, 5.845, 23.758], [2.829, 9.344, 23.756], [5.493, 4.097, 22.658], [1.662, 7.482, 16.736], [1.207, 4.292, 18.728], [1.069, 7.605, 18.628], [1.356, 9.346, 22.368], [7.843, 9.304, 18.307], [2.482, 8.983, 19.005], [4.898, 7.611, 20.422], [1.886, 4.582, 16.893], [8.032, 4.077, 20.259], [5.184, 5.663, 18.617], [0.362, 2.364, 18.631], [-0.034, 9.419, 18.407], [6.614, 4.057, 18.739], [0.242, 0.596, 22.657], [8.08, 2.346, 23.758], [9.375, 4.101, 24.127], [9.329, 2.353, 22.172], [8.034, 0.643, 20.013], [6.934, 7.596, 24.182], [0.244, 7.596, 22.654], [8.079, 9.346, 23.757], [1.684, 7.594, 24.181], [9.328, 9.355, 22.171], [9.327, 5.855, 22.171], [4.074, 9.526, 20.07], [2.271, 0.652, 17.032], [6.795, 0.42, 16.319], [0.964, 5.911, 15.567], [1.356, 5.844, 22.368], [1.333, 0.482, 18.696], [5.493, 7.596, 22.657], [5.302, 2.304, 18.422], [5.493, 0.595, 22.656], [5.21, 9.581, 18.445], [6.606, 5.845, 22.37], [9.375, 7.601, 24.127], [2.218, 6.154, 19.394], [2.829, 2.345, 23.758], [4.078, 2.352, 22.174], [4.124, 4.1, 24.129], [4.124, 0.598, 24.129], [4.077, 5.855, 22.173], [0.008, 0.551, 20.518], [8.613, 5.4, 16.392], [6.206, -0.039, 13.745], [6.452, 7.6, 18.689], [5.952, 7.294, 16.604], [7.924, 2.465, 18.308], [8.393, 6.883, 12.902], [1.781, 6.265, 13.771], [9.207, 9.502, 16.033], [3.718, 3.008, 16.124], [9.729, 7.047, 15.625], [7.966, 7.618, 20.296], [-0.357, 4.481, 15.419], [6.008, 4.088, 13.288], [7.174, 5.82, 14.832], [3.239, 4.169, 13.181], [3.7, 8.888, 16.324]]}, "run_times": ["melt and quench of 2 cells with the learned potential PET-MAD, 64 runs (161 atoms): 2,278 to 5,481 s each on 4 vCPUs (AMD EPYC, Intel Xeon).", "r²SCAN relaxation in VASP, 127 runs (161 atoms): 1,347 to 9,140 s each on 16 vCPUs (AMD EPYC, Intel Xeon).", "HSE06 single point in VASP, 4 runs (161 atoms): 1,898 to 2,344 s each on 16 vCPUs (AMD EPYC)."]}